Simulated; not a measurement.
{"formula": "MnNiZn", "space_group": "Imm2", "property": "magnetic moments under pressure", "method": {"name": "r²SCAN, from cells of slightly less and more volume with the shape and atoms relaxed, at 0 K", "program": "dft", "known_error": "In our tests of r²SCAN on three strongly magnetic metals, the net moment's fall with pressure was within 12% of the measured one in two of them, but three times too small in YFe₂, and in 29 crystals whose d ln m/d ln V was 1 or more, another meta-GGA found no magnetic order in half, and typically differed by a factor of two in the rest."}, "notes": ["r²SCAN can give V, Cr or Mn moments that are too large, or that the real metal lacks, and may then make it far too soft. In one test, on ten metals in which a third or more of the atoms were of those elements and had at least 1 μB, three bulk moduli were 24 to 43% below the measured ones, and the rest within 18%.", "The remaining notes are on the crystal's structure and ground state.", "r²SCAN can give a metal moments that are too large, or that the real one lacks, and can choose the wrong order.", "r²SCAN's large moments on Mn made several metals' volumes over 5% too large in our tests."], "structure": {"cell": {"a": 2.846, "b": 3.257, "c": 8.202}, "sites": [["Mn", "2a", 0, 0, 0], ["Ni", "2a", 0, 0, 0.3412], ["Zn", "2a", 0, 0, 0.6808]], "relaxed_in": "r²SCAN", "starting_structure": "a calculated one from the Alexandria database"}, "values": {"log_moment_slope_with_log_volume": 0.49, "hydrostatic_bulk_modulus_GPa": 130}, "ground_state": {"method": "r²SCAN", "program": "dft", "energy_above_hull_meV_per_atom": 16, "magnetic_order": "ferromagnetic"}, "notes_on_the_results": {"notes": ["With 2% less and more volume (steps of 0.02 in ln V), and the shape and atoms relaxed, in the same magnetic order, the pressure changes by +2.73 and −2.47 GPa, which is a bulk modulus of 130 GPa. Each 1% of volume changes a by 0.50%, b by −0.02% and c by 0.52%.", "The integral of the spin density's size, which is 1.61 μB per atom, changes by −0.97% when squeezed and by +0.98% when stretched, so d ln m/d ln V is 0.49. The net moment changes by −0.042 and +0.043 μB per formula unit."]}, "run_times": {"this_property": ["r²SCAN relaxation in a fixed cell, 8 runs (3 atoms, 5,400 k-points, spin-polarised): from 20 s to 47 s (both of those: 1 step) on 16 vCPUs (Intel Xeon), summing to 4.3 min."]}}